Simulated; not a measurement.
{"material": "amorphous SiO₂/largely crystalline HfO₂ with an oxide layer of La", "family": "dipole layers between amorphous silica and largely crystalline hafnia", "design": {"dopant": "La", "codopant": null, "share": 50}, "added_cations_1e14_per_cm2": {"La": 7.26}, "method": "Learned potentials made this structure. NEP89 quenched the two films, and PET-MAD relaxed them, and then, with every mass set to 25 u, melted the middle of the stack at 5000 K, held it at 3200 K for 4.5 ps, cooled it to 1400 K in 9 ps and then to 100 K, and relaxed it. r²SCAN at 500 eV (PAW, Γ point, dipole correction) then relaxed it for up to 12 steps, towards 0.12 eV/Å. Atoms tagged 0 stayed where the potentials put them, and those tagged 2 moved as one body. The undoped stacks' and crystalline oxides' values were calculated beforehand in the DFT code, with the same PAW files. A threshold shift is the vacuum step of a blank, which is the same stack with a layer of HfO₂, less this stack's.", "check_against_measurements": "This method missed its check: for six elements, differences between mean shifts were 0.32 V off, where 0.25 was allowed and predicting no change gives 0.44. That supports a large change's direction, and not its size. The other quantities are unchecked.", "limits": "There is no silicon channel, gate metal or fixed charge, and the layer was put at the interface by hand. The potentials have no explicit long-range electrostatics. PET-MAD's energies favour large dipoles more than r²SCAN's do, so it probably exaggerates differences between layers. The slab's free faces can set its gap. The melt's height is fixed by an assumed volume for each oxide, which the added thickness mostly repeats.", "note": "This is one small glass. Its step scatters from glass to glass by 0.6 to 1.2 V, depending on the layer, so only the mean of many is a prediction. A state's shares are as the DFT code divides it among the atoms, and another division would give other shares.", "zero_of_the_shifts": "The blank only adds HfO₂ to HfO₂, which should shift nothing, yet its vacuum step lies 0.26 ± 0.05 V from that of the stack with no layer, for an unknown cause. So the zero of these shifts is unsure by about that much, and those from the blank were mostly more negative than the measured ones.", "threshold_shift_of_all_cells_V": {"mean": -0.573, "standard_error": 0.06, "cells": 127, "mean_from_the_stack_with_no_layer": -0.309}, "r2SCAN": {"vacuum_step_hafnia_less_silica_eV": -0.761, "slab_gap_eV": 4.427, "highest_filled_state_shares": {"O": 0.94, "Si": 0.01, "Hf": 0.03, "La": 0.02}, "lowest_empty_state_shares": {"O": 0.43, "Si": 0.03, "Hf": 0.11, "La": 0.43}, "threshold_shift_V": -0.7, "largest_force_left_eV_per_angstrom": 0.38, "dopants": {"La": {"effective_coordination_number": 5.05, "oxygen_bond_angstrom": 2.421, "share_of_its_oxygens_on_Si": 0.48, "share_of_its_oxygens_on_Hf": 0.52}}, "Si_O_Si_bridges": 42, "oxygens_on_one_Si": 12, "O_O_bonds": 0}, "structure_from_the_learned_potentials": {"cell_angstrom": [10.5, 10.5, 30.0], "elements": "O Si O O O O O O O O O O O Si Si Si O O Si Si O O O O Si Si O Si Si O Si O Si O O O O Si O Si Si O O O Si O O O O O Si O O O O O O O Si O Si O Si O O Si Si Si Si O O O Hf O O Hf Hf O O O O O O O O O O O O Hf O O O Hf O Hf O O O O O O Hf O Hf O O Hf Hf Hf O O Hf O O O Hf Hf O O O O Hf O Hf Hf O Hf O Hf O Hf O O Hf Hf O O O Hf O O O Hf La O La O La O O O O O La O La La O La O O O La", "tags": "01100111000100001100110111110001100100111000001010010110000111100011001111121122222111212221111211212221112211212222112211212122112221122211121211111111111111111111", "positions_angstrom": [[9.02, 7.674, 6.302], [5.831, 6.953, 12.154], [2.86, 7.332, 11.232], [6.569, 7.898, 8.912], [5.704, 0.952, 7.954], [1.184, 0.066, 12.549], [7.13, 6.358, 12.937], [2.346, 1.413, 10.406], [7.184, 9.766, 6.364], [5.627, 4.313, 5.736], [6.888, 3.154, 7.621], [2.402, 2.32, 12.964], [9.786, 10.264, 6.262], [10.114, 6.482, 6.64], [3.222, 9.884, 6.582], [6.782, 3.162, 5.993], [10.282, 4.121, 16.508], [4.514, 6.593, 13.018], [4.653, 4.762, 7.002], [9.652, 3.538, 6.277], [5.742, 6.24, 10.684], [2.036, 7.05, 13.909], [3.261, 10.345, 8.134], [5.745, 2.621, 10.025], [7.591, 6.478, 14.518], [1.945, 7.825, 9.99], [1.938, 9.421, 9.928], [8.838, 3.804, 15.812], [9.175, 4.836, 8.899], [6.327, 1.685, 5.502], [5.993, 0.391, 6.43], [7.408, 9.949, 10.484], [1.46, 1.483, 11.856], [0.166, 2.249, 6.135], [3.303, 5.57, 6.577], [9.871, 6.348, 12.588], [5.41, 5.811, 7.968], [2.508, 6.942, 6.994], [5.729, 0.797, 12.027], [5.884, 2.408, 11.643], [7.833, 8.674, 9.598], [2.224, 7.022, 8.587], [3.272, 8.268, 6.502], [9.987, 6.098, 8.232], [8.67, 9.215, 6.793], [1.891, 0.118, 5.961], [8.511, 7.576, 10.612], [4.352, 3.371, 7.838], [7.86, 10.174, 13.111], [10.084, 5.055, 5.83], [0.534, 0.724, 6.665], [9.744, 4.987, 10.427], [1.067, 7.062, 6.283], [0.146, 2.359, 11.623], [7.284, 2.865, 12.262], [8.748, 9.251, 8.414], [8.274, 3.358, 5.421], [9.363, 3.619, 7.86], [5.638, 2.512, 8.427], [2.347, 1.302, 17.813], [6.741, 9.994, 11.968], [2.597, 4.94, 12.35], [9.759, 6.582, 11.03], [4.597, 10.316, 5.862], [0.81, 0.624, 8.294], [6.348, 6.304, 9.168], [3.311, 3.685, 13.103], [2.922, 6.53, 12.654], [2.168, 0.381, 9.184], [7.698, 5.417, 9.163], [3.393, 3.965, 14.696], [0.463, 7.439, 10.455], [0.335, 7.817, 19.041], [9.268, 6.611, 19.51], [5.567, 6.322, 18.835], [2.044, 0.797, 24.146], [2.053, 10.215, 20.466], [8.748, 3.792, 18.91], [3.793, 7.196, 24.578], [3.793, 10.002, 24.519], [7.292, 10.004, 24.526], [7.295, 1.946, 24.577], [3.794, 4.753, 24.524], [7.229, 3.574, 20.934], [5.645, 1.098, 18.764], [3.814, 8.862, 20.908], [9.034, 4.8, 22.57], [0.186, 7.544, 17.034], [9.042, 7.521, 22.763], [9.043, 0.799, 24.149], [5.542, 10.048, 22.565], [8.436, 5.106, 14.84], [3.808, 6.124, 20.649], [5.511, 10.274, 20.358], [7.497, 7.636, 17.332], [2.044, 6.047, 24.151], [7.444, 3.364, 16.569], [6.196, 6.53, 15.335], [9.032, 10.048, 22.565], [10.259, 9.821, 15.327], [7.291, 4.755, 24.532], [5.542, 4.799, 22.57], [5.545, 0.798, 24.15], [7.447, 10.095, 16.227], [5.51, 4.969, 20.466], [2.133, 8.938, 18.907], [3.793, 1.944, 24.576], [0.294, 3.384, 23.051], [9.014, 8.854, 16.535], [2.206, 4.798, 20.45], [2.041, 4.795, 22.568], [8.839, 1.197, 18.713], [3.795, 8.633, 23.048], [2.044, 2.269, 22.759], [5.544, 7.52, 22.765], [2.041, 10.044, 22.564], [3.714, 7.503, 19.162], [7.255, 2.344, 19.202], [0.291, 10.003, 24.516], [0.294, 7.196, 24.576], [7.284, 0.926, 20.696], [2.371, 3.782, 18.744], [0.294, 8.632, 23.047], [4.371, 2.711, 16.824], [7.294, 3.389, 23.054], [9.073, 10.403, 20.325], [7.295, 7.197, 24.579], [3.794, 3.384, 23.05], [0.303, 4.003, 20.789], [7.276, 7.532, 19.287], [0.295, 1.944, 24.576], [9.042, 6.05, 24.154], [5.546, 2.271, 22.765], [7.19, 6.093, 20.75], [8.894, 4.908, 20.492], [5.544, 6.048, 24.155], [9.044, 2.272, 22.762], [0.292, 4.754, 24.522], [5.582, 3.698, 18.886], [3.857, 2.295, 18.765], [3.842, 3.565, 20.895], [2.043, 7.518, 22.761], [1.723, 6.378, 19.271], [7.293, 8.638, 23.051], [5.356, 4.793, 16.738], [5.405, 8.841, 18.851], [9.335, 3.816, 12.646], [4.85, 0.202, 15.271], [7.049, 1.242, 14.811], [4.724, 3.253, 12.408], [0.419, 0.894, 20.304], [5.927, 8.583, 12.11], [0.276, 8.856, 20.882], [7.309, 8.929, 20.783], [1.638, 6.102, 16.04], [3.558, 6.936, 17.132], [3.043, 1.48, 15.526], [10.18, 9.03, 13.299], [3.683, 0.878, 20.338], [5.544, 8.714, 16.359], [9.198, 9.129, 18.707], [8.563, 7.74, 14.81], [9.063, 2.614, 14.709], [0.264, 2.536, 18.427]]}, "structure_after_r2SCAN": {"cell_angstrom": [10.5, 10.5, 30.0], "elements": "O Si O O O O O O O O O O O Si Si Si O O Si Si O O O O Si Si O Si Si O Si O Si O O O O Si O Si Si O O O Si O O O O O Si O O O O O O O Si O Si O Si O O Si Si Si Si O O O Hf O O Hf Hf O O O O O O O O O O O O Hf O O O Hf O Hf O O O O O O Hf O Hf O O Hf Hf Hf O O Hf O O O Hf Hf O O O O Hf O Hf Hf O Hf O Hf O Hf O O Hf Hf O O O Hf O O O Hf La O La O La O O O O O La O La La O La O O O La", "tags": "01100111000100001100110111110001100100111000001010010110000111100011001111121122222111212221111211212221112211212222112211212122112221122211121211111111111111111111", "positions_angstrom": [[9.02, 7.674, 6.302], [5.89, 6.913, 12.105], [2.947, 7.331, 11.166], [6.569, 7.898, 8.912], [5.704, 0.952, 7.954], [1.635, -0.021, 12.758], [7.199, 6.218, 12.764], [2.501, 1.349, 10.428], [7.184, 9.766, 6.364], [5.627, 4.313, 5.736], [6.888, 3.154, 7.621], [2.519, 2.35, 12.97], [9.786, 10.264, 6.262], [10.114, 6.482, 6.64], [3.222, 9.884, 6.582], [6.782, 3.162, 5.993], [10.366, 3.714, 16.26], [4.582, 6.63, 13.015], [4.653, 4.762, 7.002], [9.652, 3.538, 6.277], [5.697, 6.208, 10.647], [2.049, 7.013, 13.771], [3.261, 10.345, 8.134], [5.64, 2.577, 10.018], [7.762, 6.181, 14.314], [1.959, 7.82, 9.987], [1.877, 9.42, 9.923], [8.908, 3.479, 15.576], [9.175, 4.836, 8.899], [6.327, 1.685, 5.502], [5.993, 0.391, 6.43], [7.441, 9.954, 10.463], [1.687, 1.347, 11.911], [0.166, 2.249, 6.135], [3.303, 5.57, 6.577], [9.9, 6.263, 12.576], [5.41, 5.811, 7.968], [2.508, 6.942, 6.994], [5.823, 0.789, 12.08], [5.954, 2.382, 11.603], [7.843, 8.662, 9.598], [2.224, 7.022, 8.587], [3.272, 8.268, 6.502], [9.987, 6.098, 8.232], [8.67, 9.215, 6.793], [1.891, 0.118, 5.961], [8.556, 7.56, 10.592], [4.352, 3.371, 7.838], [7.944, 10.094, 13.085], [10.084, 5.055, 5.83], [0.534, 0.724, 6.665], [9.785, 4.944, 10.399], [1.067, 7.062, 6.283], [0.25, 1.959, 11.605], [7.405, 2.894, 11.935], [8.748, 9.251, 8.414], [8.274, 3.358, 5.421], [9.363, 3.619, 7.86], [5.638, 2.512, 8.427], [2.414, 0.778, 17.236], [6.812, 9.959, 11.964], [2.766, 4.909, 12.257], [9.779, 6.53, 11.035], [4.597, 10.316, 5.862], [0.81, 0.624, 8.294], [6.348, 6.304, 9.168], [3.453, 3.701, 13.106], [3.009, 6.516, 12.578], [2.168, 0.381, 9.184], [7.698, 5.417, 9.163], [3.475, 4.158, 14.652], [0.504, 7.396, 10.502], [0.458, 7.32, 18.777], [9.398, 6.114, 19.236], [5.685, 5.813, 18.524], [2.17, 0.328, 23.827], [2.186, 9.733, 20.165], [8.876, 3.29, 18.595], [3.919, 6.727, 24.259], [3.919, 9.534, 24.199], [7.418, 9.536, 24.207], [7.421, 1.477, 24.258], [3.92, 4.284, 24.204], [7.335, 3.08, 20.6], [5.828, 0.563, 18.346], [3.941, 8.41, 20.602], [9.16, 4.331, 22.251], [0.246, 7.2, 16.783], [9.169, 7.052, 22.443], [9.169, 0.33, 23.829], [5.668, 9.579, 22.246], [8.665, 4.835, 14.598], [3.912, 5.632, 20.32], [5.636, 9.802, 20.017], [7.676, 7.203, 17.093], [2.17, 5.579, 23.832], [7.486, 3.122, 16.323], [6.386, 6.032, 15.154], [9.159, 9.58, 22.245], [10.415, 9.571, 15.242], [7.418, 4.286, 24.213], [5.669, 4.33, 22.25], [5.671, 0.329, 23.831], [7.496, 9.75, 16.108], [5.605, 4.436, 20.13], [2.25, 8.444, 18.617], [3.92, 1.475, 24.257], [0.421, 2.915, 22.731], [9.089, 8.554, 16.391], [2.357, 4.254, 20.102], [2.167, 4.326, 22.249], [8.968, 0.718, 18.385], [3.922, 8.164, 22.728], [2.171, 1.8, 22.44], [5.67, 7.052, 22.446], [2.167, 9.575, 22.244], [3.837, 7.028, 18.877], [7.369, 1.871, 18.873], [0.418, 9.534, 24.197], [0.421, 6.727, 24.257], [7.389, 0.457, 20.366], [2.614, 3.202, 18.397], [0.42, 8.164, 22.727], [4.61, 2.026, 16.182], [7.42, 2.92, 22.734], [9.209, 9.963, 20.041], [7.421, 6.728, 24.26], [3.921, 2.916, 22.731], [0.441, 3.506, 20.445], [7.398, 7.034, 19.031], [0.422, 1.475, 24.256], [9.168, 5.581, 23.834], [5.672, 1.802, 22.445], [7.303, 5.573, 20.439], [9.019, 4.404, 20.171], [5.671, 5.58, 23.835], [9.17, 1.804, 22.443], [0.419, 4.285, 24.202], [5.618, 3.144, 18.527], [4.014, 1.666, 18.111], [3.974, 3.118, 20.658], [2.17, 7.049, 22.442], [1.831, 5.846, 18.899], [7.419, 8.169, 22.731], [5.303, 4.382, 16.42], [5.531, 8.334, 18.572], [9.461, 3.539, 12.505], [4.856, -0.508, 14.94], [6.865, 0.981, 14.922], [4.884, 3.219, 12.5], [0.568, 0.421, 19.948], [6.017, 8.535, 12.056], [0.414, 8.391, 20.59], [7.412, 8.452, 20.496], [1.725, 5.771, 15.779], [3.711, 6.542, 16.845], [2.958, 0.595, 14.986], [10.201, 8.98, 13.201], [3.789, 0.389, 19.817], [5.662, 8.168, 16.091], [9.307, 8.655, 18.502], [8.595, 7.533, 14.631], [9.019, 2.281, 14.477], [0.401, 2.054, 18.069]]}, "run_times": ["melt and quench of 2 cells with the learned potential PET-MAD, 64 runs (164 atoms): 2,375 to 5,383 s each on 4 vCPUs (AMD EPYC, Intel Xeon).", "r²SCAN relaxation, 128 runs (164 atoms): 133 to 978 s each on 16 vCPUs (AMD EPYC, Intel Xeon).", "HSE06 single point, 4 runs (164 atoms): 462 to 799 s each on 16 vCPUs (AMD EPYC, Intel Xeon)."]}